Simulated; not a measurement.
{"formula": "OsSb2", "space_group": "Pnnm", "property": "band gap", "method": {"name": "HSE06, without phonons or spin–orbit coupling, but for the values that name the coupling", "program": "dft"}, "notes": ["HSE06's band edges were sought on its k-mesh, at points where the ground state's bands lie at or near their edges, and where its own levels pointed to a narrower gap. So a place that symmetry doesn't fix is usually taken from those bands, and is only rough.", "The change that spin–orbit coupling makes to the gap is from HSE06 made self-consistent with it.", "Coordinates of k are in the reciprocal axes of the conventional cell."], "values": {"band_gap_eV": 0.82, "gap_type": "indirect", "valence_top_at": "zone-boundary point k = (0.5, 0.5, 0.5)", "conduction_bottom_at": "near k = (0, 0, 0.25)", "least_direct_gap_eV": 1.44, "least_direct_gap_at": "near k = (0, 0.23, 0.25)", "band_gap_with_spin_orbit_eV": 0.92, "least_direct_gap_with_spin_orbit_eV": 1.38}, "measured": ["The measured optical gap is 0.21 eV, at 298 K, by diffuse reflectance, taken here to be of the form with space group Pnnm (Bugaris et al.).", "A measured optical gap includes the effect of vibrations, which usually narrow it, by as much as 1 eV in the widest gaps. The exciton's binding lowers it too, and only some calculations include that. It can lie above a calculated one where the gap is indirect or forbidden, or where it is read from a Tauc plot, which depends on the kind of transition that is assumed.", "Measured: band gap 0.2 eV."], "structure": {"cell": {"a": 5.967, "b": 6.723, "c": 3.243}, "sites": [["Os", "2a", 0, 0, 0], ["Sb", "4g", 0.1819, 0.3589, 0]], "relaxed_in": "r²SCAN", "starting_structure": "a measured one from the Crystallography Open Database"}, "ground_state": {"method": "r²SCAN", "program": "dft", "energy_above_hull_meV_per_atom": 0, "band_gap_eV": 0.5, "band_gap_with_spin_orbit_eV": 0.57, "magnetic_order": "none"}, "notes_on_the_results": {"on_the_method": {"known_error": "In our tests on 13 compounds of Ru, Rh or Os without moments, to which it gave under 2.3 eV, HSE06's gap was always wider than the measured one, by 0.35 eV on average."}}, "run_times": {"this_property": ["HSE06 single point with band energies, 2 runs (6 atoms): 12 s (108 k-points, bands at 10 k-points) and 12 s (45 k-points, bands at 4 k-points) on 16 vCPUs (AMD EPYC).", "HSE06+SOC single point with band energies (6 atoms, 45 k-points, bands at 4 k-points): 72 s on 16 vCPUs (AMD EPYC).", "Together these used 26 vCPU-minutes."]}}